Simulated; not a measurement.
{"subject": "A step of wet etching: the Si–O bond of Si(OSiH₃)(OH)F–OSiH₃, attacked in water by HO₂⁻, keeping its O–O bond, with 3 further water molecules", "context": "The cluster is a free molecule that stands for one site of SiO₂, with no lattice to hold it. The etchant is met in the SC-1 clean. Clusters and etchants are crossed systematically, so this needn't be a workable etch, and one step's rate isn't a film's etch rate.", "cluster_smiles": "O[Si:1](F)(O[SiH3])[O:2][SiH3]", "etchant_smiles": "[O-:3]O", "numbered_atoms": "1 is the centre, 2 leaves it, and 3 or an atom like it attacks. Protons on N, O, S and halogens are free to move, so the names are of the starting forms.", "total_charge": -1, "method": {"search": "A learned potential (OrbMol-v2), with a correction for the solvent that we fitted to DFT, searched at random for the complexes, intermediates and saddles, with protons passing directly or by way of the other molecules. It kept only paths on which the named etchant breaks the named bond, though a water may bind the centre too, and which leave the cluster's other bonds whole. So an attack by another of the molecules, on another bond or on a capping group may be faster. Most of that search ran on a quicker network that we taught to copy the potential, which then refined the lowest. All structures are closed shells, so no path by way of radicals, or of the solid's own electrons and holes, was searched.", "structures_and_vibrations": "B3LYP-D4 in PySCF, in a C-PCM continuum of water with SMD's radii (but at least 2 Å for metals), then converged the lowest candidates, followed each saddle downhill to both its ends by relaxations in short steps, and gave the vibrations, by differences of its forces. Its basis is def2-SVP on H to F, and def2-TZVP on heavier atoms without the main groups' f functions, with diffuse functions on N, chalcogens and halogens. Every structure, vibration and energy here is from DFT or beyond. ", "energies": "Final energies are single points by PySCF, in the def2-TZVPD basis with density fitting, in SMD's continuum of water at 25 °C, with SMD18's radii for Br and I and at least 2 Å for each metal. Elements past Kr have def2's scalar-relativistic core potentials, and there is no other relativity, no spin–orbit coupling and no counterpoise correction. The second continuum is C-PCM, with 1.2 times the van der Waals radii (1.32 Å for H, and at least 2.4 Å for metals) and no surface tensions. The values in a vacuum are on the same structures. There most ions with two or more negative charges don't bind their last electrons, which only the basis holds in. CCSD(T) is a composite estimate of its basis limit in a vacuum, with ωB97M-V's solvation energy added: Hartree–Fock in quadruple zeta, MP2's correlation extrapolated from triple and quadruple zeta (both by PySCF), and Psi4's DLPNO-CCSD(T) less its local MP2 in triple zeta, with its normal cut-offs, but for a tight one on pairs and looser ones on triples. The bases are jun-cc-pV(n+d)Z for H, B to F and Al to Cl, cc-pwCVnZ for the d block, and aug-cc-pwCVnZ less its highest diffuse shell for the heavier p block, with core potentials from Cu on. The d block's outer cores and the heavier p block's d shells are correlated, and other cores are frozen. On 14 small reactions of ours, the local approximation was 0.014 eV (0.6% of their mean size) from canonical CCSD(T) on average, and at most 0.04 eV (3%), and bound every complex a little too weakly.", "charges_and_bond_orders": "Charges, Wiberg's bond orders (both in intrinsic atomic orbitals) and frontier levels are ωB97M-V's in SMD. Atoms are numbered by their lines in that point's own structure, and angles are in degrees.", "free_energies": "A free energy adds to each method's energy the zero-point and thermal terms of a rigid rotor and harmonic oscillator, with Grimme's free-rotor entropy for soft modes, at 1 mol/L. Each state is the lowest arrangement that was found for it, with no symmetry number or entropy of conformers, so values are for one bond. Changes of conformer and of hydrogen bonds, the moves of protons away from an intermediate's centre or within the reactants' and products' complexes, and a metal's uptake of water are all taken to be fast.", "barriers_and_rates": "The barrier is the largest rise in free energy along the path, from the separate reactants, their complex, or any intermediate that is reached before that rise's top. B3LYP-D4, with estimated thermal terms, judges which minima off the path are so reached. But where such a minimum seemed deep enough to raise the barrier, and its way in lay within about 30 kJ/mol of that top, ωB97M-V at 25 °C settles it for all methods. Every method's barrier is along the path that is lowest by ωB97M-V, which needn't be its own lowest. Rates are Eyring's, with no tunnelling or recrossing. The continuum is that of pure water at 25 °C at every temperature, which is a rough stand-in for a hot or concentrated bath, and its own entropy is counted in the energy. Bringing molecules together costs a gas's entropy here, so a barrier from the separate reactants probably grows too fast with temperature, by roughly 15 kJ/mol in 100 K, and these rates give no reliable activation energy."}, "known_errors": "These calculations missed their check against measurements, in every method. On 31 measured rates of molecules in water, ωB97M-V's barriers are 13 kJ/mol (17%) off on average, which is over a hundredfold in rate. It orders 49 of 53 clearly different pairs of molecules' rates rightly, but its differences are about as far off as the measured ones are large. Against 19 etch rates of Si, Ge and their compounds, each taken as one site's barrier, it's 27 kJ/mol (30%) off, and orders only 16 of 21 clear pairs rightly, so it doesn't predict selectivities. Its 22 activation energies are 30 kJ/mol (51%) too low on average. No molecule tested an oxidation, fluoride's attack on Si, or any bond of Si or Ge but Si–O, and nothing tested HfO₂, ZrO₂, a low-k film or any III–V compound but AlN. For Si–O bonds, ωB97M-V's barriers are 13 kJ/mol (19%) too high on average for four methylsiloxanes with H₃O⁺ and OH⁻, but 30 (30%) too low against six etch rates of silica. In our own tests, three new searches in place of the one, with an earlier and less thorough way of following them up, moved 102 barriers by 4 kJ/mol (6%) on average, 13 of them by over 10, and by at most 26. Converging and vibrating the structures again in a triple-zeta basis on every atom moved 21 smaller cases' barriers by 1.2 kJ/mol (1.4%) on average, and by at most 4. The forces leave out the grid's response. Adding it, on a finer grid, moved 34 structures' free energies by 0.3 kJ/mol on average (0.4% of a typical barrier), and by at most 3.", "separate_reactants": {"about": "The zero of every level is the cluster alone at 1 mol/L, and the etchant together with its waters at 1 mol/L, each in the continuum. The etchant's waters are arranged as in a further search, for forms with fewer hydrogen bonds, whose softer vibrations lower the free energy. ", "cluster": {"centre": "Si2", "centre's_charge": 2.02, "centre's_neighbours": [{"atoms": "Si2–O6", "group": "O(Si), which leaves", "length_ang": 1.603, "bond_order": 0.75, "charge": -1.02, "hydrogen_bonds_accepted": 0}, {"atoms": "Si2–O1", "group": "OH", "length_ang": 1.622, "bond_order": 0.77, "charge": -0.91, "hydrogen_bonds_accepted": 0, "angle_from_the_leaving_atom": 109}, {"atoms": "Si2–F3", "group": "F", "length_ang": 1.608, "bond_order": 0.62, "charge": -0.58, "hydrogen_bonds_accepted": 0, "angle_from_the_leaving_atom": 107}, {"atoms": "Si2–O4", "group": "O(Si)", "length_ang": 1.606, "bond_order": 0.75, "charge": -1.02, "hydrogen_bonds_accepted": 0, "angle_from_the_leaving_atom": 113}], "highest_filled_eV": -11.228, "lowest_empty_eV": 0.647}, "etchant_with_its_waters": {"molecules": "HO₂⁻ + 3 H₂O", "highest_filled_eV": -8.871, "imaginary_modes_counted_as_real_per_cm": ["54i"]}}, "mechanism": "associative: the centre takes a new group, and the bond breaks afterwards", "lowest_path_found": [{"point": "the reactants' complex", "molecules": "Si₃H₆O₃F⁻ + H₂O₂ + 3 H₂O", "free_energy_at_25_C_kJ_per_mol": {"ωB97M-V": -14.5, "PBE0-D3(BJ)": -15.6, "r²SCAN-D4": -18.2, "LC-ωPBE-D3(BJ)": -11.3, "ωB97M-V in C-PCM": -19.4}, "energy_without_thermal_terms_by_ωB97M-V_kJ_per_mol": -89.0, "centre": "Si2", "centre's_charge": 1.94, "centre's_neighbours": [{"atoms": "Si2–O6", "group": "O(Si), which leaves", "length_ang": 1.632, "bond_order": 0.7, "charge": -1.02, "hydrogen_bonds_accepted": 0}, {"atoms": "Si2–O1", "group": "O", "length_ang": 1.579, "bond_order": 0.94, "charge": -1.04, "hydrogen_bonds_accepted": 3, "angle_from_the_leaving_atom": 115}, {"atoms": "Si2–F3", "group": "F", "length_ang": 1.624, "bond_order": 0.6, "charge": -0.6, "hydrogen_bonds_accepted": 0, "angle_from_the_leaving_atom": 104}, {"atoms": "Si2–O4", "group": "O(Si)", "length_ang": 1.631, "bond_order": 0.7, "charge": -1.02, "hydrogen_bonds_accepted": 0, "angle_from_the_leaving_atom": 108}], "imaginary_modes_counted_as_real_per_cm": ["8i"]}, {"point": "saddle 1", "what": "Between the two ends of its descents, Si2–O8 forms.", "unstable_mode_per_cm": "106i", "that_mode_mostly_changes": ["Si2–O8"], "free_energy_at_25_C_kJ_per_mol": {"ωB97M-V": 20.7, "PBE0-D3(BJ)": 28.4, "r²SCAN-D4": 19.0, "LC-ωPBE-D3(BJ)": 30.1, "ωB97M-V in C-PCM": 17.1}, "energy_without_thermal_terms_by_ωB97M-V_kJ_per_mol": -66.1, "centre": "Si2", "centre's_charge": 1.96, "centre's_neighbours": [{"atoms": "Si2–O6", "group": "O(Si), which leaves", "length_ang": 1.632, "bond_order": 0.71, "charge": -1.02, "hydrogen_bonds_accepted": 0}, {"atoms": "Si2–O1", "group": "OH", "length_ang": 1.63, "bond_order": 0.78, "charge": -0.92, "hydrogen_bonds_accepted": 0, "angle_from_the_leaving_atom": 119}, {"atoms": "Si2–F3", "group": "F", "length_ang": 1.638, "bond_order": 0.57, "charge": -0.61, "hydrogen_bonds_accepted": 0, "angle_from_the_leaving_atom": 100}, {"atoms": "Si2–O4", "group": "O(Si)", "length_ang": 1.624, "bond_order": 0.71, "charge": -1.01, "hydrogen_bonds_accepted": 0, "angle_from_the_leaving_atom": 115}, {"atoms": "Si2–O8", "group": "O(O)", "length_ang": 2.434, "bond_order": 0.17, "charge": -0.54, "hydrogen_bonds_accepted": 2, "angle_from_the_leaving_atom": 81}]}, {"point": "intermediate 1", "what": "an adduct", "molecules": "Si₃H₈O₅F⁻ + 3 H₂O", "free_energy_at_25_C_kJ_per_mol": {"ωB97M-V": -11.0, "PBE0-D3(BJ)": -2.6, "r²SCAN-D4": -12.0, "LC-ωPBE-D3(BJ)": -3.8, "ωB97M-V in C-PCM": -14.6}, "energy_without_thermal_terms_by_ωB97M-V_kJ_per_mol": -96.7, "centre": "Si2", "centre's_charge": 1.89, "centre's_neighbours": [{"atoms": "Si2–O6", "group": "O(Si), which leaves", "length_ang": 1.669, "bond_order": 0.66, "charge": -1.02, "hydrogen_bonds_accepted": 0}, {"atoms": "Si2–O1", "group": "OH", "length_ang": 1.672, "bond_order": 0.72, "charge": -0.92, "hydrogen_bonds_accepted": 0, "angle_from_the_leaving_atom": 123}, {"atoms": "Si2–F3", "group": "F", "length_ang": 1.732, "bond_order": 0.47, "charge": -0.64, "hydrogen_bonds_accepted": 0, "angle_from_the_leaving_atom": 91}, {"atoms": "Si2–O4", "group": "O(Si)", "length_ang": 1.666, "bond_order": 0.66, "charge": -1.02, "hydrogen_bonds_accepted": 0, "angle_from_the_leaving_atom": 118}, {"atoms": "Si2–O8", "group": "O(O)", "length_ang": 1.811, "bond_order": 0.49, "charge": -0.54, "hydrogen_bonds_accepted": 1, "angle_from_the_leaving_atom": 85}]}, {"point": "saddle 2", "what": "Between the two ends of its descents, Si2–O6 breaks.", "unstable_mode_per_cm": "105i", "that_mode_mostly_changes": ["Si2–O6"], "free_energy_at_25_C_kJ_per_mol": {"ωB97M-V": 53.3, "PBE0-D3(BJ)": 51.2, "r²SCAN-D4": 42.8, "LC-ωPBE-D3(BJ)": 59.1, "ωB97M-V in C-PCM": 41.8}, "energy_without_thermal_terms_by_ωB97M-V_kJ_per_mol": -28.4, "centre": "Si2", "centre's_charge": 1.94, "centre's_neighbours": [{"atoms": "Si2–O6", "group": "O(Si), which leaves", "length_ang": 2.479, "bond_order": 0.16, "charge": -1.02, "hydrogen_bonds_accepted": 2}, {"atoms": "Si2–O1", "group": "OH", "length_ang": 1.615, "bond_order": 0.81, "charge": -0.92, "hydrogen_bonds_accepted": 0, "angle_from_the_leaving_atom": 84}, {"atoms": "Si2–F3", "group": "F", "length_ang": 1.636, "bond_order": 0.57, "charge": -0.61, "hydrogen_bonds_accepted": 0, "angle_from_the_leaving_atom": 174}, {"atoms": "Si2–O4", "group": "O(Si)", "length_ang": 1.621, "bond_order": 0.71, "charge": -1.01, "hydrogen_bonds_accepted": 0, "angle_from_the_leaving_atom": 81}, {"atoms": "Si2–O8", "group": "O(O)", "length_ang": 1.677, "bond_order": 0.7, "charge": -0.57, "hydrogen_bonds_accepted": 0, "angle_from_the_leaving_atom": 81}], "other_imaginary_modes_counted_as_real_per_cm": ["11i"]}, {"point": "the products' complex", "molecules": "Si₂H₄O₄F⁻ + SiH₄O + 3 H₂O", "free_energy_at_25_C_kJ_per_mol": {"ωB97M-V": 17.6, "PBE0-D3(BJ)": 13.7, "r²SCAN-D4": 8.3, "LC-ωPBE-D3(BJ)": 23.8, "ωB97M-V in C-PCM": 8.2}, "energy_without_thermal_terms_by_ωB97M-V_kJ_per_mol": -65.7, "centre": "Si2", "centre's_charge": 1.94, "centre's_neighbours": [{"atoms": "Si2–O6", "group": "OH(Si), which leaves", "length_ang": 3.556, "bond_order": 0, "charge": -0.92, "hydrogen_bonds_accepted": 1}, {"atoms": "Si2–O1", "group": "O", "length_ang": 1.57, "bond_order": 0.99, "charge": -1.06, "hydrogen_bonds_accepted": 2}, {"atoms": "Si2–F3", "group": "F", "length_ang": 1.618, "bond_order": 0.6, "charge": -0.59, "hydrogen_bonds_accepted": 0}, {"atoms": "Si2–O4", "group": "O(Si)", "length_ang": 1.627, "bond_order": 0.71, "charge": -1.02, "hydrogen_bonds_accepted": 0}, {"atoms": "Si2–O8", "group": "O(O)", "length_ang": 1.686, "bond_order": 0.63, "charge": -0.58, "hydrogen_bonds_accepted": 0}]}], "barrier": {"at_25_C_kJ_per_mol": {"ωB97M-V": 67.7, "PBE0-D3(BJ)": 66.8, "r²SCAN-D4": 61.0, "LC-ωPBE-D3(BJ)": 70.4, "ωB97M-V in C-PCM": 61.2}, "range_over_the_methods_kJ_per_mol": 9.4, "that_range_as_percent_of_ωB97M-V's_barrier": 14, "by_ωB97M-V_it_runs": "from the reactants' complex to saddle 2", "its_parts_by_ωB97M-V_kJ_per_mol": {"energy_in_a_vacuum": 33.6, "the_continuum": 27.1, "zero_point_energy": -1.5, "thermal_enthalpy": -6.0, "minus_T_times_entropy": 14.6}, "the_same_rise_by_the_structures'_B3LYP-D4_kJ_per_mol": 74.5}, "rates": [{"celsius": 25, "barrier_by_ωB97M-V_kJ_per_mol": 67.7, "log10_of_the_rate_per_second_with_1_mol_per_L_of_etchant": {"ωB97M-V": 0.9, "PBE0-D3(BJ)": 1.1, "r²SCAN-D4": 2.1, "LC-ωPBE-D3(BJ)": 0.5, "ωB97M-V in C-PCM": 2.1}, "log10_of_the_dilute_rate_constant_from_the_separate_reactants_by_ωB97M-V_L_per_mol_s": 3.5}, {"celsius": 80, "barrier_by_ωB97M-V_kJ_per_mol": 69.7, "log10_of_the_rate_per_second_with_1_mol_per_L_of_etchant": {"ωB97M-V": 2.6, "PBE0-D3(BJ)": 2.7, "r²SCAN-D4": 3.6, "LC-ωPBE-D3(BJ)": 2.2, "ωB97M-V in C-PCM": 3.5}}], "net_reaction": {"about": "That bond's reaction with the neutral reagent, between separate molecules in the continuum with no explicit water, each at 1 mol/L but for water, which is pure. Against eight measured equilibria, ωB97M-V's net reactions are 28 kJ/mol (109%) too favourable for the four in which HF replaces a borate's OH, and 6 (47%) off on average for the rest.", "smiles": "OO + O[Si](F)(O[SiH3])O[SiH3] >> OO[Si](O)(F)O[SiH3] + O[SiH3]", "free_energy_at_25_C_kJ_per_mol": {"ωB97M-V": 34.1, "PBE0-D3(BJ)": 36.8, "r²SCAN-D4": 30.9, "LC-ωPBE-D3(BJ)": 39.7, "CCSD(T)": 35.6, "ωB97M-V in C-PCM": 34.3}, "energy_without_thermal_terms_by_ωB97M-V_kJ_per_mol": 34.6}, "starts_in_the_search": 9196, "series": ["Si(OSiH₃)–OSiH₃, with OH or F on the centre, in which what changes is the number of F groups on the centre", "Si(OSiH₃)(OH)F–OSiH₃ with each etchant"], "structures_ang": {"the separate cluster": ["O -0.036 1.935 1.683", "Si -0.696 0.693 0.876", "F -2.232 0.541 1.327", "O 0.033 -0.699 1.204", "Si 0.593 -2.206 0.819", "O -0.705 1.048 -0.687", "Si 0.006 1.162 -2.175", "H 0.151 1.854 2.631", "H -0.295 -3.216 1.436", "H 1.966 -2.336 1.355", "H 0.599 -2.362 -0.654", "H 0.377 2.574 -2.418", "H -0.974 0.709 -3.186", "H 1.213 0.304 -2.208"], "the reactants' complex": ["O -1.231 -0.404 -0.004", "Si -0.720 0.620 1.083", "F -1.974 1.337 1.826", "O 0.139 1.869 0.484", "Si 1.639 2.508 0.270", "O 0.141 -0.051 2.295", "Si 0.827 -1.416 2.906", "O 0.677 -2.011 -0.786", "O 1.755 -1.049 -0.741", "O -1.445 0.513 -2.488", "O -3.455 -1.851 0.342", "O 1.200 0.236 -3.050", "H -0.108 -1.454 -0.476", "H 2.649 1.724 1.021", "H 1.977 2.503 -1.173", "H 1.630 3.906 0.763", "H 0.050 -2.611 2.500", "H 0.829 -1.304 4.383", "H 2.221 -1.541 2.420", "H -1.420 0.158 -1.552", "H 1.584 1.126 -3.038", "H -1.997 -0.110 -2.984", "H -2.637 -1.294 0.223", "H -4.189 -1.222 0.286", "H 0.226 0.374 -2.912", "H 1.632 -0.555 -1.598"], "saddle 1": ["O -1.991 1.028 2.130", "Si -0.753 -0.028 2.233", "F -0.689 -0.142 3.866", "O 0.754 0.489 1.923", "Si 2.208 0.220 1.206", "O -1.027 -1.593 1.856", "Si -1.215 -2.504 0.488", "O -0.941 0.196 -0.183", "O -2.280 0.685 -0.496", "O 1.823 1.660 -2.790", "O 0.043 -0.393 -2.548", "O 0.297 2.604 -0.560", "H -2.337 1.127 1.213", "H 2.971 -0.768 2.011", "H 2.036 -0.311 -0.164", "H 2.953 1.498 1.166", "H -2.409 -2.111 -0.299", "H 0.004 -2.514 -0.349", "H -1.446 -3.886 0.983", "H -2.786 -0.132 -0.660", "H 2.689 1.360 -2.477", "H 1.244 0.856 -2.748", "H -0.330 -0.206 -1.629", "H 0.441 -1.273 -2.482", "H -0.139 1.733 -0.371", "H 0.880 2.405 -1.320"], "intermediate 1": ["O 1.045 1.268 -2.534", "Si 0.090 0.963 -1.195", "F 0.072 2.666 -0.875", "O 0.840 0.651 0.260", "Si 1.363 1.573 1.512", "O -1.579 0.936 -1.242", "Si -2.753 2.027 -0.885", "O -0.040 -0.803 -1.574", "O 1.251 -1.430 -1.767", "O 0.038 -2.285 2.270", "O 2.230 -2.270 0.634", "O -1.587 -2.217 0.094", "H 1.339 0.457 -2.974", "H 0.245 2.309 2.154", "H 1.958 0.653 2.513", "H 2.402 2.546 1.089", "H -2.749 3.172 -1.829", "H -2.622 2.539 0.502", "H -4.053 1.321 -1.008", "H 1.553 -1.667 -0.847", "H -0.093 -1.459 2.760", "H -0.616 -2.251 1.524", "H 1.493 -2.241 1.295", "H 2.885 -1.637 0.962", "H -1.020 -1.721 -0.558", "H -1.692 -3.104 -0.281"], "saddle 2": ["O -1.268 0.166 1.225", "Si -0.842 -1.214 0.502", "F -1.641 -2.287 1.443", "O -1.469 -1.572 -0.950", "Si -2.768 -1.979 -1.874", "O 0.559 0.253 -0.922", "Si 0.444 0.085 -2.532", "O 0.663 -1.876 0.830", "O 1.858 -1.088 0.623", "O 1.699 2.915 2.307", "O -0.186 2.441 0.326", "O 2.074 0.288 2.993", "H -0.923 1.050 0.919", "H -2.268 -2.404 -3.200", "H -3.515 -3.091 -1.238", "H -3.662 -0.807 -2.024", "H -0.916 0.415 -3.048", "H 0.775 -1.292 -2.998", "H 1.390 1.009 -3.228", "H 1.510 -0.428 -0.116", "H 1.875 1.978 2.575", "H 2.551 3.250 1.987", "H 0.503 2.668 0.993", "H 0.231 1.745 -0.255", "H 2.011 -0.220 2.147", "H 1.313 -0.005 3.516"], "the products' complex": ["O -0.882 1.031 -0.970", "Si -1.616 1.251 0.401", "F -2.897 2.228 0.254", "O -2.170 -0.107 1.103", "Si -1.803 -1.319 2.159", "O 0.287 -1.186 -1.356", "Si -0.617 -2.517 -1.701", "O -0.746 2.127 1.550", "O 0.287 1.244 2.076", "O 1.083 2.657 -1.684", "O 2.380 1.724 0.559", "O 2.708 -0.914 -0.168", "H -0.192 -0.284 -1.214", "H -0.509 -1.947 1.807", "H -2.885 -2.325 2.070", "H -1.739 -0.788 3.542", "H 0.278 -3.695 -1.615", "H -1.739 -2.681 -0.740", "H -1.195 -2.442 -3.069", "H 1.092 1.478 1.508", "H 0.771 3.572 -1.622", "H 0.290 2.091 -1.449", "H 1.998 2.142 -0.251", "H 2.582 0.796 0.283", "H 3.387 -1.064 -0.844", "H 1.846 -1.072 -0.629"]}, "run_times": ["search by a learned potential (OrbMol-v2) plus a model of solvation (26 atoms): 972 s on 32 vCPUs (AMD EPYC).", "convergence of saddles, with the descents to their ends, by B3LYP-D4 in C-PCM water, in PySCF, 2 runs (26 atoms): 817 to 871 s each on 8 vCPUs (AMD EPYC).", "relaxation of the lowest candidates by B3LYP-D4 in C-PCM water, in PySCF, 3 runs (26 atoms): 376 to 484 s each on 8 vCPUs (AMD EPYC, Intel Xeon).", "vibrations by B3LYP-D4 in C-PCM water, in PySCF, 6 runs (14 to 26 atoms): 130 to 2,179 s each on 16 vCPUs (AMD EPYC).", "search by a learned potential (OrbMol-v2) plus a model of solvation, 3 runs (12 to 14 atoms): 90 to 329 s each on 16 vCPUs (AMD EPYC, Intel Xeon).", "relaxation of the lowest candidates by B3LYP-D4 in C-PCM water, in PySCF, 5 runs (4 to 14 atoms): 17 to 327 s each on 4 vCPUs (AMD EPYC).", "vibrations by B3LYP-D4 in C-PCM water, in PySCF, 4 runs (4 to 12 atoms): 13 to 223 s each on 4 vCPUs (AMD EPYC).", "search by a learned potential (OrbMol-v2) plus a model of solvation, 2 runs (4 to 6 atoms): 18 to 60 s each on 4 vCPUs (AMD EPYC).", "def2-TZVPD single points in PySCF, in four functionals in SMD water, and in ωB97M-V also in C-PCM and a vacuum, 10 runs (4 to 26 atoms): 22 to 1,481 s each on 4 vCPUs (AMD EPYC, Intel Xeon)."]}